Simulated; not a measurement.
{"formula": "ScMn2B2", "space_group": "I4/mmm", "property": "plasma frequency and Fermi velocity", "method": {"name": "r²SCAN", "program": "The DFT code and BoltzTraP2 26.3.1", "known_error": "In our tests on 28 metals, its plasma frequencies missed the measured ones by 13% in the median and were mostly too high, most of all in the magnets Fe and FeSn, at 1.7 and 2.6 times the measured."}, "notes": ["BoltzTraP2 interpolated the bands from 338 irreducible k-points. The sums over the Fermi surface are at 300 K, without spin–orbit coupling. The plasma frequency is Drude's, unscreened. All electrons are taken to have one mean free path λ, which isn't calculated. Correlations that make electrons heavier are left out.", "These are the figures of the magnetic order that is given, and can change much with that order.", "The remaining notes are on the crystal's structure and ground state.", "r²SCAN can give a metal moments that are too large, or that the real one lacks, and can choose the wrong order."], "structure": {"cell": {"a": 3.448, "c": 9.24}, "sites": [["Sc", "2a", 0, 0, 0], ["Mn", "4d", 0, 0.5, 0.25], ["B", "4e", 0, 0, 0.4034]], "relaxed_in": "r²SCAN", "starting_structure": "a calculated one, made by putting other elements into a structure from the Materials Project or the Crystallography Open Database and relaxing it with the learned potential PET-OMat"}, "values": {"plasma_frequency_eV": 3.79, "rms_fermi_velocity_1e5_m_per_s": 3.9, "resistivity_times_mean_free_path_1e-16_ohm_m2": 13.9, "lowest_plasma_frequency_eV": 2.32, "highest_plasma_frequency_eV": 4.34, "resistivity_times_mean_free_path_along_best_axis_1e-16_ohm_m2": 10.6, "resistivity_times_mean_free_path_along_worst_axis_1e-16_ohm_m2": 37.2}, "ground_state": {"method": "r²SCAN", "program": "dft", "energy_above_hull_meV_per_atom": 53, "magnetic_order": "antiferromagnetic"}, "notes_on_the_results": {"notes": ["The plasma frequency is 4.34 eV in the ab plane and 2.32 along c, with a root mean square of 3.79. On their own k-mesh, these sums have 0.40 states per eV and atom at the Fermi level.", "The resistivity times λ is 10.6 × 10⁻¹⁶ Ω m² in the ab plane and 37.2 along c, with a harmonic mean of 13.9."]}, "run_times": {"this_property": ["r²SCAN single point with band energies (5 atoms, 1,600 k-points, bands at 153 k-points, spin-polarised): 21 s on 4 vCPUs (AMD EPYC).", "r²SCAN single point with band energies, 2 runs (5 atoms, 1,600 k-points, spin-polarised): 10 s (bands at 338 k-points) and 12 s (bands at 320 k-points) on 16 vCPUs (AMD EPYC).", "BoltzTraP2, band interpolation and Boltzmann transport, 2 runs (5 atoms, 8 bands): 5 s (153 irreducible k-points) and 5 s (338 irreducible k-points) on 4 vCPUs (AMD EPYC).", "Together these used 7.9 vCPU-minutes."]}}